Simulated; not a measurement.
{"formula": "ScTi2N2", "space_group": "Immm", "property": "optical response and colour of a metal", "method": {"name": "r²SCAN", "program": "dft", "known_error": "In our tests on 21 metals, its reflectance near 633 nm missed the measured one by 4 percentage points in the median, but by 19 to 28 in copper, TiN and AuAl₂, and in an earlier test by 38 in VN."}, "notes": ["The spectrum is that of independent particles, without local fields or spin–orbit coupling. The free electrons' damping isn't calculated, but taken as 0.1 eV. The transitions between bands are smeared by 0.1 eV, and their lifetimes, which would smooth peaks and dips, are left out.", "A reflectance is a flat surface's at normal incidence, and the colour is that of its mirror reflection in daylight. They and ε are means over polarisations. The film is free-standing and has that mean ε, and the sunlight is AM1.5G. The sphere is far smaller than the wavelength, and a value for a range is a mean over photon energy. The dip is the lowest clear local minimum from 390 to 750 nm, and its place is only rough.", "The lowest plasmon is taken as the first energy at which ε₁ rises through zero with an ε₂ under 2, or under 5 if that zero is sharp. The strongest peak of energy loss can lie far higher."], "values": {"unscreened_plasma_energy_of_free_electrons_eV": 3.98, "least_unscreened_plasma_energy_over_polarisations_eV": 3.8, "polarisation_of_plasmon_and_onset": "along a", "lowest_plasmon_eV": 6.16, "interband_onset_eV": null, "reflectance_percent": {"450 nm": 45, "550 nm": 42, "633 nm": 44, "650 nm": 45}, "permittivity_at_633_nm": {"ε1": 1.7, "ε2": 14}, "dip_in_reflectance": {"wavelength_nm": 570, "reflectance_percent": 42}, "interband_ε2": {"0.5 eV": 26, "0.75 eV": 21, "1 eV": 19, "1.25 eV": 18, "1.5 eV": 18, "2 eV": 13, "3 eV": 13, "5 eV": 5.9}, "colour_CIELAB": {"L*": 72, "a*": 1, "b*": -3, "C*": 3}, "sunlight_absorbed_by_an_opaque_piece_percent": 50, "daylight_through_a_10_nm_film_percent": 33, "width_of_hyperbolic_range_eV": 0.0, "absorption_of_a_small_sphere_in_water_um2_per_um3": {"400 to 700 nm": 16, "700 to 1350 nm": 7.6}, "mean_interband_ε2_from_800_to_2500_nm": 20}, "structure": {"cell": {"a": 3.111, "b": 4.126, "c": 9.604}, "sites": [["Sc", "2a", 0, 0, 0], ["Ti", "4i", 0, 0, 0.3107], ["N", "4j", 0.5, 0, 0.1678]], "relaxed_in": "r²SCAN", "starting_structure": "a calculated one from the Alexandria database"}, "ground_state": {"method": "r²SCAN", "program": "dft", "energy_above_hull_meV_per_atom": 49, "magnetic_order": "none"}, "notes_on_the_results": {"notes": ["The free electrons' plasma energy is 3.98 eV (4.3 along a, 3.8 along b and 3.8 along c). The plasmon is given for light polarised along a, where the crystal conducts best. That polarisation's ε₁ first rises through zero at 1.18 eV, but with an ε₂ of 18 that is too damped to count as a plasmon. The lowest zero that is sharp, or has little loss, is the plasmon at 6.16 eV. By axis, the lowest plasmons are: 6.16 eV (a zero at 1.18 eV is too damped) along a, none under 8 eV (a zero at 0.92 eV is too damped) along b and none under 8 eV (a zero at 1.73 eV is too damped) along c.", "Up to 8 eV, the mean ε₂ of the transitions between bands has a local peak of 8.9 at 5.4 eV. For light polarised along a, the ε₂ of the transitions between bands is already over 1 at 0.3 eV, the lowest energy that is looked at, so no onset is given. A clear window, in which it stays under 1 just above the plasmon, is looked for only where the plasmon lies under 5 eV.", "At 633 nm, by axis, ε is −0.33 + 15i along a, 1.8 + 18i along b and 3.7 + 8.3i along c. Depending on the polarisation, it reflects 49% along a, 50% along b and 33% along c, a contrast of 17 points.", "Between 0.5 and 5 eV, a small sphere of it in water absorbs with its most prominent peak at 4.56 eV, where its cross-section for each volume is 53 μm² per μm³ and ε is −1.7 + 5.7i for the polarisation that absorbs most. The sphere's plasmon needs ε₁ near −3.5 and a small ε₂.", "From 5.93 eV to 7.64 eV, ε₁ is negative for one polarisation and positive for another, and that is the widest of several such stretches. But to count as hyperbolic it has to be larger in size than ε₂ in both, and no such range is 0.05 eV wide. Within that stretch it comes nearest at 6.36 eV, where ε is 1.2 + 5.8i along a, −2.0 + 6.9i along b and 1.9 + 5.9i along c."]}, "run_times": {"this_property": ["r²SCAN single point with independent-particle optics (5 atoms, 1,125 k-points, 36 empty bands): 11 min on 4 vCPUs (AMD EPYC)."]}}